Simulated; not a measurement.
{"formula": "LuCr2Si2", "space_group": "I4/mmm", "property": "optical response and colour of a metal", "method": {"name": "r²SCAN", "program": "dft", "known_error": "In our tests on 21 metals, its reflectance near 633 nm missed the measured one by 4 percentage points in the median, but by 19 to 28 in copper, TiN and AuAl₂, and in an earlier test by 38 in VN."}, "notes": ["The spectrum is that of independent particles, without local fields or spin–orbit coupling. The free electrons' damping isn't calculated, but taken as 0.1 eV. The transitions between bands are smeared by 0.1 eV, and their lifetimes, which would smooth peaks and dips, are left out.", "A reflectance is a flat surface's at normal incidence, and the colour is that of its mirror reflection in daylight. They and ε are means over polarisations. The film is free-standing and has that mean ε, and the sunlight is AM1.5G. The sphere is far smaller than the wavelength, and a value for a range is a mean over photon energy. The dip is the lowest clear local minimum from 390 to 750 nm, and its place is only rough.", "These are the figures of the magnetic order that is given, and can change much with that order. The plasma energy and colour can be far off if the moments are false.", "The lowest plasmon is taken as the first energy at which ε₁ rises through zero with an ε₂ under 2, or under 5 if that zero is sharp. The strongest peak of energy loss can lie far higher. Over 8 eV ε₁ often grazes zero, so the plasmon can be many eV wide, and another zero could have counted. Its energy hasn't been tested against measurement.", "The remaining notes are on the crystal's structure and ground state.", "r²SCAN can give a metal moments that are too large, or that the real one lacks, and can choose the wrong order.", "r²SCAN's large moments on Cr made several metals' volumes over 5% too large in our tests."], "values": {"unscreened_plasma_energy_of_free_electrons_eV": 3.12, "least_unscreened_plasma_energy_over_polarisations_eV": 2.67, "polarisation_of_plasmon_and_onset": "across c", "lowest_plasmon_eV": 17.97, "interband_onset_eV": null, "reflectance_percent": {"450 nm": 40, "550 nm": 49, "633 nm": 56, "650 nm": 55}, "permittivity_at_633_nm": {"ε1": 6.9, "ε2": 28}, "dip_in_reflectance": {"wavelength_nm": 460, "reflectance_percent": 40}, "interband_ε2": {"0.5 eV": 7.8, "0.75 eV": 27, "1 eV": 25, "1.25 eV": 18, "1.5 eV": 13, "2 eV": 26, "3 eV": 19, "5 eV": 7.4}, "colour_CIELAB": {"L*": 76, "a*": 2, "b*": 9, "C*": 9}, "sunlight_absorbed_by_an_opaque_piece_percent": 50, "daylight_through_a_10_nm_film_percent": 24, "width_of_hyperbolic_range_eV": 0.0, "absorption_of_a_small_sphere_in_water_um2_per_um3": {"400 to 700 nm": 12, "700 to 1350 nm": 4.7}, "mean_interband_ε2_from_800_to_2500_nm": 20}, "structure": {"cell": {"a": 3.907, "c": 10.648}, "sites": [["Lu", "2a", 0, 0, 0], ["Cr", "4d", 0, 0.5, 0.25], ["Si", "4e", 0, 0, 0.3899]], "relaxed_in": "r²SCAN", "starting_structure": "a calculated one from the Materials Project"}, "ground_state": {"method": "r²SCAN", "program": "dft", "energy_above_hull_meV_per_atom": 0, "magnetic_order": "antiferromagnetic"}, "notes_on_the_results": {"notes": ["The free electrons' plasma energy is 3.12 eV (3.3 across c and 2.7 along c). The plasmon is given for light polarised across c, where the crystal conducts best. That polarisation's ε₁ first rises through zero at 0.51 eV, but with an ε₂ of 17 that is too damped to count as a plasmon. The lowest zero that is sharp, or has little loss, is the plasmon at 17.97 eV.", "Up to 8 eV, the mean ε₂ of the transitions between bands has local peaks of 26 at 0.9 eV, 28 at 1.9 eV, 19 at 3.0 eV and 8.9 at 7.3 eV. For light polarised across c, the ε₂ of the transitions between bands is already over 1 at 0.3 eV, the lowest energy that is looked at, so no onset is given. A clear window, in which it stays under 1 just above the plasmon, is looked for only where the plasmon lies under 5 eV.", "At 633 nm, depending on the polarisation, it reflects 54% across c and 58% along c, a contrast of 4 points.", "Between 0.5 and 5 eV, a small sphere of it in water absorbs with its most prominent peak at 2.60 eV, where its cross-section for each volume is 18 μm² per μm³ and ε is 1.8 + 10i for the polarisation that absorbs most. By 5 eV that cross-section has risen further, to 59. The sphere's plasmon needs ε₁ near −3.5 and a small ε₂.", "From 4.80 eV to 5.76 eV, ε₁ is negative for one polarisation and positive for another, and that is the widest of several such stretches. But to count as hyperbolic it has to be larger in size than ε₂ in both, and no such range is 0.05 eV wide. Within that stretch it comes nearest at 5.60 eV, where ε is 1.8 + 7.9i across c and −1.2 + 5.4i along c."]}, "run_times": {"this_property": ["r²SCAN single point with independent-particle optics (5 atoms, 1,125 k-points, 40 empty bands, spin-polarised): 10 min on 4 vCPUs (AMD EPYC)."]}}